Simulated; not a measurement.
{"series": "Loss of Et from HfEtₙ as a radical, in the gas", "what_changes": "the number of ligands, n", "about": "These values are gathered from the members' own records, and the series may have further members that aren't given here. A pair of members is compared in the methods that have both. The methods disagree on it if two put it in opposite orders, each by more than any stated margin, and it's otherwise too close to tell if one is within that margin. Signs are counted likewise. A percentage is null where the mean size is within the margin. Agreement between methods doesn't show that they're right.", "quantities": [{"quantity": "the reaction's enthalpy at 298 K, in kJ/mol", "methods_and_checks": ["Single points, in Gaussian bases, on PBE0-D3(BJ) structures, with shared vibrational and spin–orbit terms. CCSD(T) is in a triple-zeta basis, with MP2's correction to quadruple zeta. A member may never have been made. The check that follows covers only the members that are marked as within it. On 30 measured transition metals' bond enthalpies (nearly all to F, Cl or methyl, and none of them to Zr or Hf), ωB97M-V is off by a mean of 18 kJ/mol (4.8%), and passes the marks that were set beforehand."], "members": [{"member": "HfEt4", "ωB97M-V": 320.5, "PBE0-D3(BJ)": 302.3, "r²SCAN-D4": 289.6, "ωB97M(2)": 319.5, "CCSD(T)": 317.7}, {"member": "HfEt3", "ωB97M-V": 269.9, "PBE0-D3(BJ)": 277.8, "r²SCAN-D4": 274.7, "ωB97M(2)": 279.6, "CCSD(T)": 263.2}, {"member": "HfEt2", "ωB97M-V": 272.2, "PBE0-D3(BJ)": 274.5, "r²SCAN-D4": 269.5, "ωB97M(2)": 283.4, "CCSD(T)": 279.6}, {"member": "HfEt", "note": "Hf has a degenerate ground state, whose spin–orbit lowering (about 37 kJ/mol to first order) is treated only roughly, and may be missed in part or wholly. Every method shares that error.", "ωB97M-V": 223.1, "PBE0-D3(BJ)": 223.7, "r²SCAN-D4": 217.9, "ωB97M(2)": 232.1, "CCSD(T)": 227.7}], "agreement": {"margin": 4.0, "all methods": {"on_each_member's_sign": {"agree": 4, "disagree": 0}, "on_each_pair's_order": {"agree": 5, "disagree": 1}}, "PBE0-D3(BJ) against ωB97M-V": {"on_each_member's_sign": {"agree": 4, "disagree": 0}, "on_each_pair's_order": {"agree": 5, "disagree": 0, "too_close_to_tell": 1}, "mean_difference": -1.85, "mean_absolute_difference_as_percent_of_the_mean_size": 2.7, "mean_absolute_difference_in_changes_between_members_as_percent_of_their_mean_size": 27.2}, "r²SCAN-D4 against ωB97M-V": {"on_each_member's_sign": {"agree": 4, "disagree": 0}, "on_each_pair's_order": {"agree": 5, "disagree": 0, "too_close_to_tell": 1}, "mean_difference": -8.5, "mean_absolute_difference_as_percent_of_the_mean_size": 4.0, "mean_absolute_difference_in_changes_between_members_as_percent_of_their_mean_size": 37.2}, "ωB97M(2) against ωB97M-V": {"on_each_member's_sign": {"agree": 4, "disagree": 0}, "on_each_pair's_order": {"agree": 5, "disagree": 0, "too_close_to_tell": 1}, "mean_difference": 7.23, "mean_absolute_difference_as_percent_of_the_mean_size": 2.8, "mean_absolute_difference_in_changes_between_members_as_percent_of_their_mean_size": 12.7}, "CCSD(T) against ωB97M-V": {"on_each_member's_sign": {"agree": 4, "disagree": 0}, "on_each_pair's_order": {"agree": 5, "disagree": 0, "too_close_to_tell": 1}, "mean_difference": 0.625, "mean_absolute_difference_as_percent_of_the_mean_size": 2.0, "mean_absolute_difference_in_changes_between_members_as_percent_of_their_mean_size": 16.9}}}, {"quantity": "the length of the bond that breaks, in Å", "methods_and_checks": ["Relaxed in PBE0-D3(BJ), in the DFT code. On 33 measured gas-phase bond lengths, PBE0-D3(BJ) is off by a mean of 0.009 Å (0.5%), and passes the marks that were set beforehand."], "members": [{"member": "HfEt4", "PBE0-D3(BJ)": 2.208}, {"member": "HfEt3", "PBE0-D3(BJ)": 2.184}, {"member": "HfEt2", "PBE0-D3(BJ)": 2.164}, {"member": "HfEt", "PBE0-D3(BJ)": 2.129}]}]}